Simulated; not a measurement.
{"formula": "Ca6Sn2Ge", "space_group": "P-62m", "property": "band gap", "method": {"name": "HSE06, without phonons or spin–orbit coupling, but for the values that name the coupling", "program": "dft"}, "notes": ["The change that spin–orbit coupling makes to the gap is from HSE06 made self-consistent with it."], "caution": "Some of these results are doubtful; see the notes after them.", "structure": {"cell": {"a": 8.243, "c": 4.709}, "sites": [["Ca", "3f", 0.2473, 0, 0], ["Ca", "3g", 0.5864, 0, 0.5], ["Sn", "2c", "1/3", "2/3", 0], ["Ge", "1b", 0, 0, 0.5]], "relaxed_in": "r²SCAN", "starting_structure": "a calculated one from the Alexandria database"}, "values": {"band_gap_eV": 0.19, "gap_type": "indirect", "valence_top_at": "Γ", "conduction_bottom_at": "A", "least_direct_gap_eV": 0.34, "least_direct_gap_at": "Γ", "band_gap_with_spin_orbit_eV": 0.16, "least_direct_gap_with_spin_orbit_eV": 0.32}, "ground_state": {"method": "r²SCAN", "program": "dft", "energy_above_hull_meV_per_atom": 34, "band_gap_eV": 0.06, "band_gap_with_spin_orbit_eV": 0.0, "magnetic_order": "none"}, "notes_on_the_results": {"notes": ["In so narrow a gap the coupling may have inverted the bands, which this calculation doesn't check."], "on_the_method": {"known_error": "In our tests on 27 semiconductors to which it gave under 1 eV, HSE06 missed the measured gap by 0.2 eV on average."}}, "run_times": {"this_property": ["HSE06 single point with band energies, 6 runs (9 atoms): from 26 s (45 k-points, bands at 4 k-points) to 55 s (96 k-points, bands at 3 k-points) on 16 vCPUs (AMD EPYC), summing to 3.7 min.", "HSE06+SOC single point with band energies, 3 runs (9 atoms, 45 k-points): from 1.8 min (bands at 1 k-point) to 2.2 min (bands at 3 k-points) on 32 vCPUs (AMD EPYC), summing to 6.1 min.", "Together these used 4.3 vCPU-hours."]}}